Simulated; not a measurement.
{"formula": "RhPd6Cu", "space_group": "P4/mmm", "property": "plasma frequency and Fermi velocity", "method": {"name": "r²SCAN", "program": "The DFT code and BoltzTraP2 26.3.1", "known_error": "In our tests on 28 metals, its plasma frequencies missed the measured ones by 13% in the median and were mostly too high, most of all in the magnets Fe and FeSn, at 1.7 and 2.6 times the measured."}, "notes": ["BoltzTraP2 interpolated the bands from 1092 irreducible k-points. The sums over the Fermi surface are at 300 K, without spin–orbit coupling. The plasma frequency is Drude's, unscreened. All electrons are taken to have one mean free path λ, which isn't calculated. Correlations that make electrons heavier are left out.", "These are the figures of the magnetic order that is given, and can change much with that order.", "The remaining notes are on the crystal's structure and ground state.", "r²SCAN can give a metal moments that are too large, or that the real one lacks, and can choose the wrong order."], "caution": "The crystal's structure or ground state is in some doubt; see the notes after the results.", "values": {"plasma_frequency_eV": 4.93, "rms_fermi_velocity_1e5_m_per_s": 3.87, "resistivity_times_mean_free_path_1e-16_ohm_m2": 10.0, "lowest_plasma_frequency_eV": 4.14, "highest_plasma_frequency_eV": 5.28, "resistivity_times_mean_free_path_along_best_axis_1e-16_ohm_m2": 8.71, "resistivity_times_mean_free_path_along_worst_axis_1e-16_ohm_m2": 14.4, "spin_polarisation_of_current_percent": 15}, "structure": {"cell": {"a": 3.872, "c": 7.723}, "sites": [["Rh", "1a", 0, 0, 0], ["Pd", "1c", 0.5, 0.5, 0], ["Pd", "1d", 0.5, 0.5, 0.5], ["Pd", "4i", 0, 0.5, 0.2533], ["Cu", "1b", 0, 0, 0.5]], "relaxed_in": "r²SCAN", "starting_structure": "a calculated one from the Alexandria database"}, "ground_state": {"method": "r²SCAN", "program": "dft", "energy_above_hull_meV_per_atom": 34, "magnetic_order": "ferromagnetic"}, "notes_on_the_results": {"notes": ["The plasma frequency is 5.28 eV in the ab plane and 4.14 along c, with a root mean square of 4.93.", "The resistivity times λ is 8.71 × 10⁻¹⁶ Ω m² in the ab plane and 14.4 along c, with a harmonic mean of 10.0.", "The mean plasma frequency is 3.74 eV for the majority spin and 3.21 eV for the minority spin, which add in squares. In these sums the two spins have 0.17 and 0.73 states per eV and atom, with root-mean-square velocities of 6.76 and 2.79 × 10⁵ m/s. With one relaxation time, the current's spin polarisation is 15%, in favour of the majority spin.", "The remaining notes are on the crystal's structure and ground state.", "The ground state leaves out spin–orbit coupling, which is strong on Rh, and can change or remove the moments, and with them the order and any gap."]}, "run_times": {"this_property": ["r²SCAN single point with band energies, 9 runs (8 atoms, 784 k-points, spin-polarised): from 14 s (bands at 72 k-points) to 32 s (bands at 320 k-points) on 16 vCPUs (AMD EPYC), summing to 3.1 min.", "BoltzTraP2, band interpolation and Boltzmann transport, 4 runs (8 atoms, 22 bands): from 22 s (72 irreducible k-points) to 39 s (1,092 irreducible k-points) on 4 vCPUs (Intel Xeon), summing to 2.0 min.", "Together these used 58 vCPU-minutes."]}}